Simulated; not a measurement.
{"formula": "Sr2PtBr8", "space_group": "C2/m", "property": "band gap", "method": {"name": "HSE06, without phonons or spin–orbit coupling, but for the values that name the coupling", "program": "dft", "known_error": "In our tests on nine compounds of Pd, Pt or Ir without moments, none an oxide, fluoride or chloride, HSE06 missed the measured gap by 0.3 eV on average, either way."}, "notes": ["HSE06's band edges were sought on its k-mesh, at points where the ground state's bands lie at or near their edges, and where its own levels pointed to a narrower gap. So a place that symmetry doesn't fix is usually taken from those bands, and is only rough.", "The change that spin–orbit coupling makes to the gap is from HSE06 made self-consistent with it.", "Coordinates of k are in the reciprocal axes of the conventional cell."], "structure": {"cell": {"a": 15.49, "b": 6.666, "c": 7.166, "beta": 92.35}, "sites": [["Sr", "4i", 0.1373, 0, 0.543], ["Pt", "2a", 0, 0, 0], ["Br", "4i", 0.1605, 0, 0.9757], ["Br", "4i", 0.3189, 0, 0.4405], ["Br", "8j", 0.0159, 0.2505, 0.2523]], "relaxed_in": "r²SCAN+rVV10", "starting_structure": "a calculated one from the Alexandria database"}, "values": {"band_gap_eV": 2.18, "gap_type": "indirect", "valence_top_at": "zone-boundary point k = (0, 0, 0.5)", "conduction_bottom_at": "zone-boundary point k = (0.5, 0.5, −0.5)", "least_direct_gap_eV": 2.35, "least_direct_gap_at": "near k = (0, 0.5, 0.5)", "band_gap_with_spin_orbit_eV": 2.14, "least_direct_gap_with_spin_orbit_eV": 2.33}, "ground_state": {"method": "r²SCAN+rVV10", "program": "dft", "energy_above_hull_meV_per_atom": 71, "band_gap_eV": 1.48, "band_gap_with_spin_orbit_eV": 1.48, "magnetic_order": "none"}, "run_times": {"this_property": ["HSE06 single point with band energies, 2 runs (11 atoms): 16 s (15 k-points, bands at 4 k-points) and 23 s (48 k-points, bands at 5 k-points) on 16 vCPUs (Intel Xeon).", "HSE06+SOC single point with band energies (11 atoms, 15 k-points, bands at 4 k-points): 1.9 min on 16 vCPUs (Intel Xeon).", "Together these used 41 vCPU-minutes."]}}